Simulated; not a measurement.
{"formula": "CrSn(PO4)2", "space_group": "P2_1/m", "property": "electric field gradients and quadrupole couplings", "method": {"name": "r²SCAN+U (U = 1 eV on Cr)", "program": "dft", "known_error": "In our tests on 74 crystals, none a known magnet or with a U, 83 quadrupole couplings lay typically 10% from the measured ones, but small ones can be far off, and in four salts with nearly degenerate d orbitals Fe's Mössbauer splittings were mostly 1.6 to 3 times too large."}, "notes": ["The gradients are for atoms at rest. Vzz is the tensor's principal value of largest size. A coupling is the size of eQVzz/h, for the isotope's tabulated quadrupole moment Q (Stone, IAEA, INDC(NDS)-0833, 2021). A site's number counts its element's sites in the structure's order.", "Spin–orbit coupling is left out, which can move the gradients at and beside Sn. In our tests it moved some heavy elements' by next to nothing, and Bi's in Bi₂Se₃ by over half.", "The gradients are those of the magnetic state, whose order, uneven filling of the orbitals or slight distortion can give a site a gradient or an asymmetry that the structure's symmetry forbids. Where it makes a site's atoms differ, the largest is given. An NQR line leaves out the hyperfine field of that order, which would split it.", "The remaining notes are on the crystal's structure and ground state.", "In our tests on oxides, the gap in r²SCAN with a U missed measured ones by 0.5 eV on average, and was about as often too wide as too narrow.", "r²SCAN+U can choose the wrong magnetic order, or give one to a crystal that really has none."], "caution": "Some of these results are doubtful; see the notes after them.", "values": {"sites": {"Cr": {"Vzz_1e21_V_per_m2": 5.42, "asymmetry": 0.08, "isotope": "53Cr", "quadrupole_coupling_size_MHz": 19.7, "highest_NQR_line_MHz": 9.84}, "Sn": {"Vzz_1e21_V_per_m2": 9.91, "asymmetry": 0.67}, "P1": {"Vzz_1e21_V_per_m2": -1.87, "asymmetry": 0.19}, "P2": {"Vzz_1e21_V_per_m2": -3.5, "asymmetry": 0.41}, "O1": {"Vzz_1e21_V_per_m2": 12.3, "asymmetry": 0.26, "Vzz_axis": "at 15° to its shortest bond (to P)", "isotope": "17O", "quadrupole_coupling_size_MHz": 7.59, "highest_NQR_line_MHz": 2.25}, "O2": {"Vzz_1e21_V_per_m2": 8.63, "asymmetry": 0.35, "Vzz_axis": "towards a neighbouring P", "isotope": "17O", "quadrupole_coupling_size_MHz": 5.34, "highest_NQR_line_MHz": 1.57}, "O3": {"Vzz_1e21_V_per_m2": 11.4, "asymmetry": 0.51, "Vzz_axis": "at 23° to its shortest bond (to P)", "isotope": "17O", "quadrupole_coupling_size_MHz": 7.05, "highest_NQR_line_MHz": 2.02}, "O4": {"Vzz_1e21_V_per_m2": 9.4, "asymmetry": 0.04, "Vzz_axis": "along c (towards a neighbouring P)", "isotope": "17O", "quadrupole_coupling_size_MHz": 5.82, "highest_NQR_line_MHz": 1.74}, "O5": {"Vzz_1e21_V_per_m2": -8.44, "asymmetry": 0.96, "Vzz_axis": "at 84° to its shortest bond (to P)", "isotope": "17O", "quadrupole_coupling_size_MHz": 5.23, "highest_NQR_line_MHz": 1.39}, "O6": {"Vzz_1e21_V_per_m2": 10.9, "asymmetry": 0.65, "Vzz_axis": "at 21° to its shortest bond (to P)", "isotope": "17O", "quadrupole_coupling_size_MHz": 6.77, "highest_NQR_line_MHz": 1.9}}}, "structure": {"cell": {"a": 4.934, "b": 6.034, "c": 9.96, "beta": 91.54}, "sites": [["Cr", "2e", 0.0912, 0.25, 0.2181], ["Sn", "2e", 0.4387, 0.25, 0.7174], ["P", "2e", 0.6085, 0.25, 0.4087], ["P", "2e", 0.8823, 0.25, 0.904], ["O", "2e", 0.1834, 0.25, 0.8701], ["O", "2e", 0.3051, 0.25, 0.3895], ["O", "2e", 0.6856, 0.25, 0.5597], ["O", "2e", 0.8532, 0.25, 0.053], ["O", "4f", 0.2741, 0.5554, 0.1687], ["O", "4f", 0.2556, 0.5457, 0.6591]], "relaxed_in": "r²SCAN+U (U = 1 eV on Cr)", "starting_structure": "a calculated one from the Materials Project"}, "ground_state": {"method": "r²SCAN+U", "program": "dft", "energy_above_hull_meV_per_atom": 95, "magnetic_order": "antiferromagnetic"}, "notes_on_the_results": {"notes": ["By Löwdin's projections, O1's p orbital along the axis of Vzz holds 1.51 electrons, and the two across it 1.81 each on average; O3's p orbital along the axis of Vzz holds 1.51 electrons, and the two across it 1.79 each on average; O6's p orbital along the axis of Vzz holds 1.51 electrons, and the two across it 1.79 each on average. These counts move charge from anions to cations, so they compare only between sites with like neighbours, and to about 0.03 electron. In our tests such counts followed large changes of a gradient, but not always those of about 10%.", "Where the asymmetry is near 1, Vzz's sign and axis say little.", "The remaining notes are on the crystal's structure and ground state.", "The electrons with a U may settle in several states, and this is the lowest that a search found in this cell."]}, "run_times": {"this_property": ["r²SCAN+U single point with electric field gradients (48 atoms, 63 k-points, spin-polarised): 82 s on 16 vCPUs (AMD EPYC).", "r²SCAN+U single point (48 atoms, 63 k-points, spin-polarised): 1.9 min on 16 vCPUs (AMD EPYC).", "Together these used 51 vCPU-minutes."]}}